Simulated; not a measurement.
{"film": "amorphous InGaZnO₄ of low density (4.75 g/cm³)", "defect": "one added H", "method": "Plane-wave PAW DFT in VASP 6.6.1, with the potentials In_d, Ga_d_GW, Zn, O and H, at 450 eV, in a periodic amorphous cell of about 72 metal atoms, made self-consistent at the one k-point (¼, ¼, ¼). Each run begins with a rough one in PBEsol, which in a charged cell gives a BRMIX warning, as it starts from neutral atoms. Every run is a single point at a structure that r²SCAN relaxed in our DFT code, in a cell that a learned potential had quenched. A defect's structure is a minimum from a search about one site. It needn't be the lowest there, nor its charge the stable one. The cell has one defect for about 100 O, and a uniform background cancels any charge. Its O are matched to the perfect film's by the least movement, which also names any vacant site, and a distance from the defect is from the nearest of that site and its H. r²SCAN and LAK are meta-GGAs, and HSE06 is a screened hybrid. A quadrupole coupling, as NMR sees it, is C_Q = eQV_zz/h, where V_zz is the largest principal value in size of the electric field gradient at the nucleus, with the atoms at rest and no spin. η is that tensor's asymmetry, from 0 to 1, and near 1 the sign of C_Q means little. Q is 2.85783 for ²H, −25.58 for ¹⁷O, 772 for ¹¹⁵In, 107 for ⁷¹Ga and 122 for ⁶⁷Zn, in mb (Pyykkö, Mol. Phys. 116, 1328, 2018), the last good to 8%. The cores are frozen, so their polarisation is left out. The atoms described are any H, any hydroxyl's O, the nearest metal to any H on metal and, where electrons are trapped, the nearby metal or pair of metals whose spheres gain most s electrons in r²SCAN. Beside an H, those must also match the metals that hold the electrons in our DFT code. If that leaves no O or no metal, the most changed one is added, which is that within 4 Å whose 1s level the defect moves most, up or down. In, Ga and Zn count as bonded to O within 2.65, 2.35 and 2.5 Å, and to H within 2.45, 2.2 and 2.25, and H to O within 1.3.", "film's_making": "The film is modelled by 8 cubic, periodic and stoichiometric cells of 168 atoms, with no surface and no hydrogen of their own. A learned potential cooled each from a melt, at 10 K/ps from 1,900 to 700 K, in a swollen box that it then released, which left it less dense, with wider voids. r²SCAN relaxed the cells to zero pressure, though a cube keeps a shear stress of about 1 GPa, and aged them: it put a vacancy (neutral, and +2) or a proton at each O, or a hydride beside each metal atom, relaxed, undid that and relaxed again, and kept any form that was over 0.04 eV lower with no O–O or metal–metal bond. A wider search can still find lower ones. A sputtered or ALD film isn't made so, and its structure may differ.", "known_errors": "Against PySCF's r²SCAN with all electrons in 11 small molecules, the gradients at In, Ga and Zn were on average 10 to 12% too small with the usual potentials, and 2 to 4% with semicore ones, which free the next s and p shells. With either they were about 4% too small at O, and 3% too large at H. In four cells of amorphous InGaZnO₄, semicore potentials raised In's by 10%, Ga's by 9% and Zn's by 4%. No value here is corrected for that. In five defects' cells with the usual potentials, a cutoff of 600 eV or four k-points moved an element's in r²SCAN by under 1% on average. No larger cell was tried, and no second code has repeated a film.", "lab_check": "Against seven measured couplings of Zn, Ga and O in crystalline oxides and hydroxides, r²SCAN's median miss was 20%, which misses our bar of 15%, LAK's 20% and HSE06's 18%. r²SCAN's were 20 to 26% too small at three Ga, 43% at the one Zn, and up to 17% too large at three O. With semicore potentials, which we tried afterwards, its median miss was 18%. We found none at In or H, or in a film.", "series": "Quadrupole couplings: added H atoms in amorphous InGaZnO₄ of low density (4.75 g/cm³)", "cell": {"name": "cell 5, site 150", "atoms_with_no_defect": "In24 Ga24 Zn24 O96", "side_Å": 13.77, "film's_density_g/cm³": 4.75}, "charge": "−1", "hydrogen_is": "a hydroxyl", "atoms_within_4_Å_of_the_defect_or_described_below,_by_their_numbers_in_this_cell,_xyz_in_Å": "H 168: 0.00 0.00 0.00; O 165: -0.47 0.64 0.59; O 150: 0.92 -1.30 -0.86; Ga 34: -1.15 -0.52 1.99; Zn 61: 0.98 1.42 1.85; Ga 28: 0.50 -0.44 -2.44; O 86: -0.56 -2.17 1.53; O 135: 1.24 1.24 -2.29; O 78: -1.28 -0.43 -2.76; Zn 53: -1.70 2.68 0.04; O 121: -0.05 0.42 3.21; In 23: 0.59 -3.31 -0.15; O 124: 2.75 0.68 1.97; In 14: -2.66 -2.29 -0.42; In 17: 2.98 -1.65 -1.30; O 81: -0.10 3.60 -0.94; O 76: -3.01 1.90 -1.12; Ga 45: -2.44 1.05 -2.63; Ga 27: 3.66 1.13 0.46; O 73: -2.00 2.69 1.97; O 97: 0.97 3.39 1.69; Zn 57: 0.22 2.76 -2.85; O 158: 3.86 0.15 -1.02", "about_this_form": ["The perfect film here is a lower form of the cell, to which the search for this defect led.", "Its H is bonded as at charge +1, and metals nearby trap the two further electrons. Except in Ga-rich films with no In, such forms nearly always lie over their site's form at +1 in HSE06, even with the Fermi level at the conduction edge.", "The film doesn't go back once this defect is undone, so its changes include a lasting rearrangement."], "nuclei": [{"nucleus": "²H of atom 168", "is": "a hydroxyl's H", "neighbours_(and_how_many_O_each_metal_has)": "nearest O at 0.990 and 1.81 Å; its O has Ga at 1.94 Å (4 O), Zn at 2.07 Å (4 O), Zn at 2.44 Å (5 O)", "C_Q_MHz": {"r²SCAN": 0.223, "LAK": 0.222, "HSE06": 0.224}, "η": {"r²SCAN": 0.04, "LAK": 0.04, "HSE06": 0.04}}, {"nucleus": "¹⁷O of atom 165", "is": "a hydroxyl's O", "neighbours_(and_how_many_O_each_metal_has)": "Ga at 1.94 Å (4 O), Zn at 2.07 Å (4 O), Zn at 2.44 Å (5 O); H at 0.990 Å", "from_the_defect_Å": 0.99, "in_the_perfect_film": "Ga at 1.85 Å (4 O), Zn at 1.94 Å (4 O), Zn at 2.00 Å (4 O)", "moved_from_there_Å": 0.21, "in_the_perfect_film_in_r²SCAN": {"C_Q_MHz": 4.8, "η": 0.63}, "C_Q_MHz": {"r²SCAN": -4.48, "LAK": -4.67, "HSE06": -4.56}, "η": {"r²SCAN": 0.84, "LAK": 0.77, "HSE06": 0.83}}, {"nucleus": "¹¹⁵In of atom 14", "is": "a metal with a share of the trapped electrons", "neighbours": "O at 2.17 and 2.22 Å; nearest metal Zn at 3.21 Å", "from_the_defect_Å": 3.54, "in_the_perfect_film": "O at 2.04, 2.10, 2.12, 2.16 and 2.21 Å; nearest metal Ga at 2.89 Å", "moved_from_there_Å": 4.75, "s_electrons_gained_in_r²SCAN": 0.37, "in_the_perfect_film_in_r²SCAN": {"C_Q_MHz": 167, "η": 0.83}, "C_Q_MHz": {"r²SCAN": -411, "LAK": -399, "HSE06": -421}, "η": {"r²SCAN": 0.88, "LAK": 0.89, "HSE06": 0.86}}], "other_atoms_within_4_Å": {"columns": "the atom (and its neighbours), its distance from the defect in Å, C_Q in MHz in the perfect film in r²SCAN, the same here in r²SCAN, LAK and HSE06, and η here in r²SCAN", "rows": ["O 150 (In2Ga) 1.81 4.09 2.66 -2.41 2.89 0.97", "Ga 34 (4 O) 2.35 15.4 21.7 21.8 22.4 0.10", "Zn 61 (4 O) 2.53 19.3 23.5 23.8 23.6 0.10", "Ga 28 (4 O) 2.53 21.0 13.2 13.2 13.7 0.82", "O 86 (In2Ga) 2.72 4.87 4.40 4.01 4.68 0.50", "O 135 (GaZn2) 2.88 5.35 5.14 4.77 5.28 0.66", "O 78 (Ga2Zn) 3.07 5.33 5.21 4.93 5.36 0.53", "Zn 53 (5 O, was 4 O) 3.17 29.9 24.3 25.0 25.1 0.85", "O 121 (GaZn3) 3.24 -1.67 -1.99 -1.90 -2.06 0.36", "In 23 (6 O, was 5 O) 3.37 -162 272 270 285 0.69", "O 124 (InGaZn) 3.45 4.45 4.36 4.04 4.51 0.27", "In 17 (5 O) 3.65 307 263 260 277 0.97", "O 81 (Ga2Zn2) 3.72 -2.56 -2.21 -2.12 -2.27 0.94", "O 76 (GaZn2) 3.73 5.69 5.51 5.10 5.67 0.18", "Ga 45 (4 O) 3.73 -17.2 18.0 18.0 18.6 0.81", "Ga 27 (4 O) 3.86 23.6 26.8 26.9 27.9 0.79", "O 73 (GaZn2) 3.89 -4.09 3.79 3.64 3.86 0.95", "O 97 (Ga2Zn) 3.91 3.03 3.92 3.72 4.03 0.70", "Zn 57 (4 O) 3.98 9.5 21.4 21.7 22.2 0.45", "O 158 (InGaZn) 3.99 4.48 -4.49 -4.20 -4.68 0.92"]}, "run_times": ["r²SCAN ground state, with core levels and field gradients, in VASP, 2 runs (168 to 169 atoms): 750 to 786 s each on 16 vCPUs (AMD EPYC).", "LAK ground state, with core levels and field gradients, in VASP (169 atoms): 975 s on 16 vCPUs (AMD EPYC).", "HSE06 ground state, with core levels and field gradients, in VASP (169 atoms): 4,234 s on 16 vCPUs (AMD EPYC)."]}